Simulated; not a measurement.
{"formula": "K3Mn2I2Cl5", "space_group": "I4/mmm", "property": "relaxed structure and formation energy", "method": {"name": "r²SCAN+U+rVV10 (U = 1.7 eV on Mn)", "program": "dft", "known_error": "On oxides and halides with a U in our tests, it missed measured formation enthalpies by 0.03 eV per atom and volumes by 2% on average. Its competing phases and elements may have used any of our builds. Put on one zero, their energies agreed within 0.13 meV per atom in nine of ten, but about one magnetic run in fifty ended in another state."}, "notes": ["A learned potential took the relaxation's first steps, and DFT finished it. No distortion of lower symmetry was looked for, except any that an order of spins or orbitals brings, so the crystal may be unstable against one.", "The values with spin–orbit coupling rest on a further run, with no atom moved and the spins started along c. All the others leave it out.", "The hull is built from a list of measured and predicted phases of these elements, in the same method. Most of those were relaxed by a learned potential and then loosely by DFT, which in a few left the potential's cell as it was.", "The energies of the metals with a U, and of O₂, F₂ and Cl₂, each have a shift that is fitted to measured formation enthalpies.", "A label such as K1 counts that element's sites, in the structure's order.", "The formation energy is relative to bcc K, Mn's fitted energy, solid I₂ and Cl₂'s fitted energy.", "Our list of phases has no other structure of this formula, so none was compared.", "Its gap is called direct or indirect in the zone of the magnetic cell, which is twice as large as the crystal's primitive cell and folds its bands.", "In our tests on five chlorides and bromides, the gap in r²SCAN with a U was up to 1.5 eV too narrow.", "With spin–orbit coupling a gap in r²SCAN+U+rVV10 is usually too narrow, so it needn't be nearer the real one than the gap without.", "r²SCAN+U+rVV10 can choose the wrong magnetic order, or give one to a crystal that really has none."], "values": {"formation_energy_eV_per_atom": -1.778, "energy_above_hull_meV_per_atom": 2, "band_gap_eV": 4.17, "gap_is_direct": false, "least_direct_gap_eV": 4.26, "density_g_per_cm3": 3.17, "volume_Å3_per_atom": 28.75, "magnetic_order": "antiferromagnetic", "kind_of_order_is_decided_in_this_method": true, "net_moment_μB_per_formula_unit": 0.0, "formation_energy_with_spin_orbit_eV_per_atom": -1.773, "band_gap_with_spin_orbit_eV": 3.98, "dimensions_of_bonding": 3, "is_polar": false, "nearest_neighbours_Å": {"Mn–Cl": 2.52, "Mn–I": 2.86, "K–Cl": 3.35}, "neighbours": {"K1": "12 Cl (8 at 3.49 and 4 at 3.56 Å) [KCl₁₂ cuboctahedron]", "K2": "4 Cl at 3.35 Å and 5 I (1 at 3.58 and 4 at 3.64 Å)", "Mn": "5 Cl (4 at 2.52 and 1 at 2.54 Å) and 1 I at 2.86 Å [MnCl₅I octahedron]", "I": "1 Mn at 2.86 Å and 5 K (1 at 3.58 and 4 at 3.64 Å)", "Cl1": "2 Mn at 2.54 Å (180° apart) and 4 K at 3.56 Å", "Cl2": "2 Mn at 2.52 Å (175° apart) and 4 K (2 at 3.35 and 2 at 3.49 Å)"}, "lowest_mixture_of_other_formulas": [{"formula": "KMnCl3", "space_group": "Pnma", "share_of_atoms": 0.694, "formation_energy_eV_per_atom": -1.919, "structure_is_from": "the Materials Project"}, {"formula": "KI", "space_group": "Fm-3m", "share_of_atoms": 0.167, "formation_energy_eV_per_atom": -1.693, "structure_is_from": "the Materials Project"}, {"formula": "KMnI3", "space_group": "Pnma", "share_of_atoms": 0.139, "formation_energy_eV_per_atom": -1.186, "structure_is_by_analogy": true}], "energy_above_that_mixture_meV_per_atom": 2}, "structure": {"cell": {"a": 5.034, "c": 27.229}, "sites": [["K", "2a", 0, 0, 0], ["K", "4e", 0, 0, 0.1701], ["Mn", "4e", 0, 0, 0.4068], ["I", "4e", 0, 0, 0.3018], ["Cl", "2b", 0, 0, 0.5], ["Cl", "8g", 0, 0.5, 0.0889]], "relaxed_in": "r²SCAN+U+rVV10 (U = 1.7 eV on Mn)", "before_relaxation": {"source": "a calculated one from the Alexandria database", "space_group": "I4/mmm", "cell": {"a": 5.097, "c": 27.826}, "sites": [["K", "2a", 0, 0, 0], ["K", "4e", 0, 0, 0.1701], ["Mn", "4e", 0, 0, 0.4081], ["I", "4e", 0, 0, 0.305], ["Cl", "2b", 0, 0, 0.5], ["Cl", "8g", 0, 0.5, 0.0887]]}}, "notes_on_the_results": {"notes": ["Through its 1 I and 5 Cl, Mn shares corners with 5 Mn (Mn–Cl–Mn 175 to 180°). That count leaves out K.", "Occupations of the d shells' natural orbitals, out of 1 for each spin, with U = 1.7 eV on Mn: Mn, majority 1.00 × 3, 0.99 × 2 and minority 0.11, 0.10, 0.03 × 3."]}, "run_times": {"relaxation_and_ground_state": ["The learned potential PET-OMat, first guess at the structure, which DFT may not use (12 atoms): 10 s on 4 vCPUs (AMD EPYC).", "r²SCAN+U+rVV10 single point, 7 runs (spin-polarised): from 20 s (12 atoms, 25 k-points, light settings) to 44 s (24 atoms, 16 k-points, light settings) on 4 vCPUs (Intel Xeon), summing to 3.4 min.", "r²SCAN+U+rVV10 single point, 6 runs (spin-polarised): from 8 s (24 atoms, 16 k-points, light settings) to 32 s (24 atoms, 64 k-points) on 16 vCPUs (Intel Xeon), summing to 1.8 min.", "r²SCAN+U+rVV10 relaxation (12 atoms, 25 k-points, spin-polarised, 6 steps): 9 s on 16 vCPUs (Intel Xeon).", "r²SCAN+U+rVV10 single point with band energies, 3 runs (24 atoms, spin-polarised): from 36 s (15 k-points, bands at 12 k-points) to 62 s (64 k-points, bands at 24 k-points) on 16 vCPUs (Intel Xeon), summing to 2.5 min.", "r²SCAN+U+rVV10+SOC single point with band energies, 2 runs (24 atoms, 15 k-points): 72 s (with a search for the band edges over many further k-points) and 89 s (bands at 12 k-points) on 16 vCPUs (Intel Xeon).", "Together these used 2.1 vCPU-hours."]}}